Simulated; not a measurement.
{"material": "amorphous SiO₂/largely crystalline HfO₂ with an oxide layer of 75% Lu and 25% Sr", "family": "dipole layers between amorphous silica and largely crystalline hafnia", "design": {"dopant": "Lu", "codopant": "Sr", "share": 25}, "added_cations_1e14_per_cm2": {"Lu": 5.44, "Sr": 1.81}, "method": "Learned potentials made this structure. NEP89 quenched the two films, and PET-MAD relaxed them, and then, with every mass set to 25 u, melted the middle of the stack at 5000 K, held it at 3200 K for 4.5 ps, cooled it to 1400 K in 9 ps and then to 100 K, and relaxed it. r²SCAN at 500 eV (PAW, Γ point, dipole correction) then relaxed it for up to 12 steps, towards 0.12 eV/Å. Atoms tagged 0 stayed where the potentials put them, and those tagged 2 moved as one body. The undoped stacks' and crystalline oxides' values were calculated beforehand in the DFT code, with the same PAW files. A threshold shift is the vacuum step of a blank, which is the same stack with a layer of HfO₂, less this stack's.", "check_against_measurements": "This method missed its check: for six elements, differences between mean shifts were 0.32 V off, where 0.25 was allowed and predicting no change gives 0.44. That supports a large change's direction, and not its size. The other quantities are unchecked. No measured shift was compared for Lu. Measured with Sr alone, in other stacks: the most negative of five caps of unknown dose (Kirsch et al., Applied Physics Letters, 2008), whose shifts were 0.25 to 0.6 V in size (Sivasubramani et al., VLSI Symposium 2007).", "limits": "There is no silicon channel, gate metal or fixed charge, and the layer was put at the interface by hand. The potentials have no explicit long-range electrostatics. PET-MAD's energies favour large dipoles more than r²SCAN's do, so it probably exaggerates differences between layers. The slab's free faces can set its gap. The melt's height is fixed by an assumed volume for each oxide, which the added thickness mostly repeats.", "note": "This is one small glass. Its step scatters from glass to glass by 0.6 to 1.2 V, depending on the layer, so only the mean of many is a prediction. A state's shares are as the DFT code divides it among the atoms, and another division would give other shares.", "zero_of_the_shifts": "The blank only adds HfO₂ to HfO₂, which should shift nothing, yet its vacuum step lies 0.26 ± 0.05 V from that of the stack with no layer, for an unknown cause. So the zero of these shifts is unsure by about that much, and those from the blank were mostly more negative than the measured ones.", "threshold_shift_of_all_cells_V": {"mean": -0.418, "standard_error": 0.079, "cells": 126, "mean_from_the_stack_with_no_layer": -0.154}, "r2SCAN": {"vacuum_step_hafnia_less_silica_eV": -1.055, "slab_gap_eV": 4.553, "highest_filled_state_shares": {"O": 0.95, "Si": 0.02, "Hf": 0.0, "Lu": 0.03, "Sr": 0.0}, "lowest_empty_state_shares": {"O": 0.4, "Si": 0.0, "Hf": 0.6, "Lu": 0.0, "Sr": 0.0}, "threshold_shift_V": 0.288, "largest_force_left_eV_per_angstrom": 0.387, "dopants": {"Lu": {"effective_coordination_number": 4.92, "oxygen_bond_angstrom": 2.215, "share_of_its_oxygens_on_Si": 0.74, "share_of_its_oxygens_on_Hf": 0.41}, "Sr": {"effective_coordination_number": 5.84, "oxygen_bond_angstrom": 2.6, "share_of_its_oxygens_on_Si": 0.92, "share_of_its_oxygens_on_Hf": 0.25}}, "Si_O_Si_bridges": 37, "oxygens_on_one_Si": 21, "O_O_bonds": 0}, "structure_from_the_learned_potentials": {"cell_angstrom": [10.5, 10.5, 29.0], "elements": "O Si Si O O Si Si O O Si O O O O O O Si Si O O O O O Si O O O O O Si O O Si Si Si O O O O O Si O Si O O Si O Si O O O O O O Si Si Si O Si O Si O O O O O Si Si Si O O O O O Hf O O O O O Hf O Hf O Hf O O O O Hf O O O O O Hf O Hf Hf O Hf O O Hf Hf O O O O Hf O O Hf O O Hf Hf O Hf Hf O Hf Hf O O O Hf O O O O Hf O Hf O O Hf Hf O O O O O O Lu O O Lu Lu O Lu O O O Lu O O O Sr O Sr O Lu", "tags": "1000100101101101111100110000111110100111001011001001100111001011001001112222122121212212112222211222212112121122122112121111112121122112221111111111111111111111111", "positions_angstrom": [[1.542, 1.133, 12.935], [0.858, 0.258, 6.546], [0.683, 7.931, 6.198], [0.767, 7.976, 7.828], [3.362, 10.046, 18.199], [5.648, 7.048, 6.452], [1.409, 3.101, 6.611], [6.057, 1.559, 13.703], [6.904, 7.275, 5.4], [2.348, 8.299, 11.549], [9.844, 0.292, 11.573], [8.52, 2.298, 8.073], [7.197, 1.484, 10.194], [4.981, 8.649, 16.392], [2.857, 6.079, 7.917], [3.846, 8.362, 12.02], [0.998, 5.664, 11.083], [5.376, 0.275, 13.027], [10.152, 9.966, 14.06], [2.019, 8.794, 10.016], [10.346, 3.455, 6.352], [1.143, 9.414, 5.664], [0.283, 4.612, 12.037], [0.397, 10.494, 12.709], [4.306, 6.373, 5.796], [8.108, 4.556, 6.852], [7.948, 8.412, 7.485], [8.141, 2.042, 5.6], [7.778, 6.841, 14.839], [7.864, 2.753, 9.572], [3.448, 2.936, 13.441], [2.055, 4.893, 10.047], [2.915, 1.845, 12.388], [8.178, 8.204, 5.864], [7.16, 5.619, 13.898], [1.36, 10.481, 8.068], [1.685, 6.778, 5.67], [2.469, 2.376, 10.828], [6.486, 9.196, 9.497], [1.91, 6.713, 11.886], [8.206, 0.493, 6.154], [6.148, 6.028, 7.6], [4.194, 10.003, 15.717], [6.993, 0.261, 7.248], [10.42, 6.542, 10.317], [0.395, 6.514, 16.336], [1.627, 2.932, 8.198], [8.802, 3.104, 6.677], [9.815, 8.913, 9.516], [5.395, 8.51, 7.182], [6.852, 3.969, 9.103], [8.844, 3.452, 10.74], [4.519, 6.415, 10.098], [9.749, 0.4, 6.668], [2.838, 5.842, 6.324], [2.494, 3.28, 9.53], [9.097, 7.389, 9.885], [8.176, 7.819, 11.145], [6.639, 9.308, 7.917], [1.596, 1.596, 5.978], [9.256, 3.968, 12.245], [2.412, 4.269, 6.038], [8.372, 5.296, 12.76], [4.079, 0.745, 12.108], [9.667, 7.594, 5.674], [8.064, 9.692, 5.159], [3.613, 5.507, 9.232], [0.899, 9.18, 8.919], [7.376, 5.182, 8.169], [8.339, 6.257, 8.964], [9.355, 2.993, 13.496], [3.929, 3.901, 9.051], [4.555, 6.58, 22.03], [4.225, 8.329, 23.841], [3.076, 10.08, 23.415], [7.033, 4.83, 23.794], [1.381, 6.624, 15.112], [9.478, 8.333, 23.838], [7.076, 10.083, 21.835], [8.676, 6.606, 18.173], [0.412, 1.33, 22.308], [0.802, 6.526, 17.996], [5.669, 4.829, 22.316], [8.427, 4.779, 19.952], [3.079, 3.08, 23.412], [1.781, 4.835, 23.791], [8.406, 1.256, 19.585], [7.082, 6.574, 21.833], [3.408, 3.013, 18.108], [7.29, 10.026, 19.705], [4.552, 3.08, 22.022], [4.551, 10.083, 22.03], [9.803, 6.584, 22.025], [1.78, 1.33, 23.781], [9.477, 4.835, 23.841], [2.015, 10.088, 19.718], [3.164, 8.324, 20.026], [8.332, 6.58, 23.418], [5.667, 1.332, 22.32], [9.475, 1.326, 23.836], [8.33, 3.081, 23.423], [5.863, 10.092, 18.356], [1.827, 3.084, 21.828], [2.121, 3.066, 19.727], [4.556, 4.725, 18.126], [7.082, 3.081, 21.837], [3.196, 1.308, 19.963], [9.803, 3.084, 22.033], [0.674, 1.318, 20.126], [9.979, 1.526, 18.34], [9.796, 10.08, 22.02], [7.036, 8.33, 23.787], [9.857, 4.818, 18.53], [1.827, 10.077, 21.828], [1.831, 6.58, 21.828], [7.215, 3.076, 19.615], [7.262, 6.542, 19.746], [4.221, 1.335, 23.841], [4.594, 8.367, 18.536], [3.079, 6.579, 23.416], [3.188, 4.812, 19.843], [4.616, 1.3, 18.44], [2.15, 6.55, 19.706], [6.129, 6.844, 18.033], [0.65, 4.963, 20.149], [8.457, 8.318, 20.085], [0.418, 4.834, 22.314], [5.873, 6.272, 13.14], [1.784, 8.332, 23.785], [5.92, 3.013, 18.084], [0.676, 8.285, 20.118], [8.33, 10.079, 23.417], [7.033, 1.334, 23.796], [9.823, 8.3, 18.572], [5.903, 8.266, 20.184], [4.223, 4.826, 23.835], [0.416, 8.334, 22.31], [5.665, 8.331, 22.316], [4.587, 1.025, 16.271], [5.929, 1.396, 20.165], [5.913, 4.864, 19.997], [8.647, 3.219, 17.929], [9.988, 1.435, 16.326], [4.499, 4.765, 16.146], [4.996, 2.934, 14.923], [6.366, 9.756, 12.213], [4.792, 9.818, 14.222], [0.584, 10.058, 15.914], [7.257, 7.923, 16.6], [8.318, 9.452, 17.829], [8.971, 3.271, 15.513], [10.019, 5.098, 16.33], [1.227, 9.065, 12.429], [10.081, 7.99, 16.358], [5.743, 7.716, 11.379], [0.66, 3.173, 18.316], [2.603, 9.723, 15.621], [0.492, 10.093, 18.186], [3.785, 6.778, 14.777], [3.535, 6.626, 18.137], [9.855, 7.505, 13.456], [7.012, 4.232, 14.787], [7.954, 10.199, 10.86]]}, "structure_after_r2SCAN": {"cell_angstrom": [10.5, 10.5, 29.0], "elements": "O Si Si O O Si Si O O Si O O O O O O Si Si O O O O O Si O O O O O Si O O Si Si Si O O O O O Si O Si O O Si O Si O O O O O O Si Si Si O Si O Si O O O O O Si Si Si O O O O O Hf O O O O O Hf O Hf O Hf O O O O Hf O O O O O Hf O Hf Hf O Hf O O Hf Hf O O O O Hf O O Hf O O Hf Hf O Hf Hf O Hf Hf O O O Hf O O O O Hf O Hf O O Hf Hf O O O O O O Lu O O Lu Lu O Lu O O O Lu O O O Sr O Sr O Lu", "tags": "1000100101101101111100110000111110100111001011001001100111001011001001112222122121212212112222211222212112121122122112121111112121122112221111111111111111111111111", "positions_angstrom": [[1.717, 1.012, 12.694], [0.858, 0.258, 6.546], [0.683, 7.931, 6.198], [0.767, 7.976, 7.828], [2.553, 9.824, 17.624], [5.648, 7.048, 6.452], [1.409, 3.101, 6.611], [6.341, 1.473, 14.09], [6.904, 7.275, 5.4], [2.366, 8.286, 11.452], [10.194, 0.419, 11.027], [8.52, 2.298, 8.073], [7.302, 1.565, 10.299], [4.09, 8.336, 15.905], [2.857, 6.079, 7.917], [3.846, 8.51, 11.917], [1.034, 5.655, 11.071], [5.659, 0.313, 13.157], [9.903, 10.094, 13.52], [2.081, 8.742, 9.913], [10.346, 3.455, 6.352], [1.143, 9.414, 5.664], [0.273, 4.655, 12.042], [0.479, 10.504, 12.346], [4.306, 6.373, 5.796], [8.108, 4.556, 6.852], [7.948, 8.412, 7.485], [8.141, 2.042, 5.6], [7.336, 6.887, 14.501], [7.915, 2.793, 9.544], [3.401, 3.035, 13.307], [2.08, 4.847, 10.046], [3.065, 1.841, 12.291], [8.178, 8.204, 5.864], [6.893, 5.602, 13.568], [1.36, 10.481, 8.068], [1.685, 6.778, 5.67], [2.713, 2.297, 10.71], [6.511, 9.276, 9.501], [2.064, 6.661, 11.805], [8.206, 0.493, 6.154], [6.148, 6.028, 7.6], [3.668, 9.81, 15.202], [6.993, 0.261, 7.248], [10.455, 6.574, 10.349], [-0.189, 6.224, 15.83], [1.627, 2.932, 8.198], [8.802, 3.104, 6.677], [9.804, 8.886, 9.47], [5.395, 8.51, 7.182], [6.852, 3.969, 9.103], [8.983, 3.611, 10.508], [4.519, 6.502, 10.007], [9.749, 0.4, 6.668], [2.838, 5.842, 6.324], [2.567, 3.268, 9.474], [9.122, 7.367, 9.832], [8.172, 7.829, 11.061], [6.639, 9.308, 7.917], [1.596, 1.596, 5.978], [9.233, 4.013, 12.068], [2.412, 4.269, 6.038], [8.259, 5.262, 12.603], [4.408, 0.905, 12.258], [9.667, 7.594, 5.674], [8.064, 9.692, 5.159], [3.634, 5.524, 9.207], [0.899, 9.18, 8.919], [7.376, 5.182, 8.169], [8.385, 6.237, 8.923], [9.187, 2.838, 13.112], [3.973, 3.938, 8.981], [3.72, 6.357, 21.465], [3.39, 8.107, 23.276], [2.241, 9.857, 22.85], [6.199, 4.607, 23.229], [0.856, 6.286, 14.646], [8.643, 8.11, 23.273], [6.242, 9.861, 21.27], [8.03, 6.369, 17.678], [-0.422, 1.108, 21.743], [0.134, 6.222, 17.478], [4.834, 4.607, 21.751], [7.614, 4.519, 19.344], [2.244, 2.857, 22.847], [0.947, 4.613, 23.226], [7.6, 1.025, 19.042], [6.247, 6.351, 21.268], [2.669, 2.807, 17.62], [6.502, 9.792, 19.148], [3.718, 2.857, 21.456], [3.716, 9.86, 21.465], [8.969, 6.361, 21.46], [0.945, 1.108, 23.216], [8.642, 4.613, 23.276], [1.226, 9.856, 19.184], [2.358, 8.119, 19.495], [7.498, 6.358, 22.853], [4.832, 1.11, 21.754], [8.64, 1.103, 23.271], [7.496, 2.858, 22.858], [5.106, 9.844, 17.757], [0.992, 2.861, 21.263], [1.314, 2.841, 19.193], [3.786, 4.524, 17.748], [6.248, 2.858, 21.271], [2.382, 1.071, 19.426], [8.968, 2.862, 21.467], [-0.14, 1.094, 19.591], [9.21, 1.275, 17.812], [8.962, 9.858, 21.455], [6.201, 8.107, 23.221], [9.097, 4.568, 17.933], [0.992, 9.855, 21.262], [0.996, 6.357, 21.263], [6.448, 2.83, 19.008], [6.548, 6.358, 19.162], [3.387, 1.112, 23.275], [3.804, 8.133, 18.024], [2.244, 6.356, 22.851], [2.385, 4.573, 19.392], [3.815, 1.061, 17.921], [1.355, 6.319, 19.196], [5.465, 6.793, 17.495], [-0.159, 4.716, 19.596], [7.672, 8.124, 19.497], [-0.417, 4.612, 21.748], [5.683, 6.197, 12.676], [0.949, 8.11, 23.22], [5.187, 2.741, 17.423], [-0.135, 8.039, 19.554], [7.496, 9.857, 22.852], [6.198, 1.112, 23.23], [9.077, 8.075, 17.968], [5.104, 8.072, 19.655], [3.389, 4.603, 23.27], [-0.418, 8.111, 21.745], [4.83, 8.109, 21.751], [3.889, 0.837, 15.813], [5.113, 1.186, 19.586], [5.119, 4.637, 19.39], [7.901, 2.937, 17.342], [9.378, 1.134, 15.832], [3.965, 4.661, 15.78], [4.765, 2.877, 14.948], [6.632, 9.857, 12.27], [4.975, 9.695, 14.169], [0.165, 9.888, 15.466], [6.322, 8.066, 15.971], [7.603, 9.281, 17.245], [8.245, 2.809, 14.942], [9.354, 4.868, 15.794], [1.13, 8.962, 12.23], [9.68, 7.812, 15.824], [5.73, 7.853, 11.235], [-0.091, 2.909, 17.756], [2.134, 9.634, 14.795], [-0.229, 9.874, 17.67], [3.225, 6.28, 14.155], [2.816, 6.369, 17.701], [9.529, 7.543, 13.198], [6.572, 4.24, 14.409], [8.145, 10.253, 10.784]]}, "run_times": ["melt and quench of 2 cells with the learned potential PET-MAD, 64 runs (163 atoms): 2,035 to 5,457 s each on 4 vCPUs (AMD EPYC, Intel Xeon).", "r²SCAN relaxation, 127 runs (163 atoms): 138 to 1,285 s each on 16 vCPUs (AMD EPYC, Intel Xeon).", "HSE06 single point, 4 runs (163 atoms): 678 to 1,212 s each on 16 vCPUs (Intel Xeon)."]}